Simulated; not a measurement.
{"material": "amorphous Si₀.₈Be₀.₂O₁.₈ on GaAs", "family": "amorphous insulators on silicon, germanium and other cubic channels", "design": {"channel": "GaAs", "host": "Si", "guest": "Be", "share": 0.2, "nitrogen": 0}, "what": "one periodic stack of amorphous Si₀.₈Be₀.₂O₁.₈ and GaAs(001), with two interfaces", "formula": "Be11Ga48As40O111Si44", "method": "A stack is periodic, with two abrupt interfaces on GaAs(001), and has no native oxide, interlayer, hydrogen or fixed charge. Both of the channel's faces end in Ga. The insulator has just enough extra anions to take the electrons of the faces' cut bonds. The insulator was melted and quenched between the faces by the learned potential PET-MAD, with every mass set to 25 u, under restraints that keep the channel whole, its back bonds free of anions, the anions apart and the film unpolarised. Then r²SCAN relaxed it for up to about eight steps at one k-point, with the channel's inner planes held, and lined up the two sides by the potentials at their atoms. The insulator's edges are medians over 6 cells of the glass alone, which PET-MAD quenched and r²SCAN relaxed. They are from PBE0 with 1/ε∞ of exact exchange, in one snapshot of PET-MAD's zero-point and 300 K vibrations. The channel's edges are HSE06's at r²SCAN's lattice, with the valence edge raised as spin–orbit coupling raises r²SCAN's. The code is our DFT code, but for the channel's lattice and spin–orbit shift and the glass's ε∞, which are VASP's.", "check_against_measurements": {"summary": "This method failed its check, against internal photoemission from one group on 12 channels and photoemission from seven groups on silicon. Between channels, a change in the insulator's conduction edge over the channel's valence edge was 0.68 eV off (root mean square), where 0.5 was allowed and predicting no change gives 0.70. A change of insulator was 0.69 eV off for electrons, against 0.64, and 0.87 for holes, against 0.92. Without silica, both were about twice as far off as predicting no change. Against internal photoemission, the conduction edges of insulators other than silica lay 0.5 eV too low on silicon, on average, and 0.5 eV too high on germanium. Barriers for holes were 0.7 eV too high on average, and Al₂O₃'s and HfO₂'s on silicon 0.9 to 2.3 eV too high. Nine of the alloy channels weren't compared, SiGe among them. The channel's gap, which the barrier for electrons subtracts, is unchecked, as are the density, the permittivity and the bonds.", "properties": {}}, "caveats": ["The potential feels no long-range field, and it sets where the ions near the interface end up, and so the interface's dipole. Melting eight pairs again in r²SCAN moved their mean barriers by up to 0.7 eV, and the standard errors leave that out.", "A stack has a gap if r²SCAN gives it over 0.3 eV at its one k-point. The others are averaged in, and the mean is unsound if they are the majority.", "By our own rule, a cell is partly crystallised if its cations' strongest Bragg peak is over half a perfect crystal's. Glassy ones have 0.15 to 0.4 of it, and some lie between.", "The hybrid's gaps of these glasses can miss those of real films by about 2 eV either way. Silica's is 9.9 eV against a measured 8.9 (Afanas'ev and Stesmans, 2000)."], "this_stack": {"electron_barrier_ev": 4.602, "hole_barrier_ev": 3.461, "r2scan_gap_at_one_k_point_ev": 1.699}, "mean_of_all_stacks": {"electron_barrier_ev": 4.207, "hole_barrier_ev": 3.854, "percent_with_a_gap": 90.0}, "partly_crystallised": false, "strongest_bragg_peak_of_the_cations": 0.162, "mean_atom_of_the_channel_faces": {"bonds_to_insulator_anions": 1.938, "bonds_to_insulator_cations": 0.125, "bonds_along_the_face": 0.0, "share_with_under_four_bonds": 0.125}, "largest_force_left_ev_angstrom": 0.079, "quench_ps": 13.8, "structure_from_learned_potential": {"lattice_angstrom": [[11.336, 0.0, 0.0], [0.0, 11.336, 0.0], [0.0, 0.0, 34.042]], "sites_fractional": [["Ga", 0.9669, 0.9578, 0.4204], ["Ga", 0.2831, 0.2898, 0.4228], ["Ga", 0.0449, 0.5507, 0.4149], ["Ga", 0.2597, 0.7823, 0.4256], ["Ga", 0.4887, 0.9889, 0.4013], ["Ga", 0.7618, 0.2593, 0.422], ["Ga", 0.5063, 0.4989, 0.4045], ["Ga", 0.7408, 0.7194, 0.4039], ["As", 0.1359, 0.3842, 0.3797], ["As", 0.3732, 0.1438, 0.3748], ["As", 0.1255, 0.8791, 0.3778], ["As", 0.3711, 0.6401, 0.377], ["As", 0.6351, 0.3636, 0.3725], ["As", 0.8763, 0.121, 0.3803], ["As", 0.6316, 0.8708, 0.3691], ["As", 0.8889, 0.6156, 0.3694], ["Ga", 0.0028, 0.2495, 0.3367], ["Ga", 0.2477, 0.0058, 0.3344], ["Ga", 0.0072, 0.7561, 0.3321], ["Ga", 0.2547, 0.5062, 0.3343], ["Ga", 0.5031, 0.2512, 0.3312], ["Ga", 0.758, 0.0077, 0.3326], ["Ga", 0.4954, 0.7474, 0.3315], ["Ga", 0.7506, 0.4942, 0.3313], ["As", 0.125, 0.125, 0.2914], ["As", 0.375, 0.375, 0.2914], ["As", 0.125, 0.625, 0.2914], ["As", 0.375, 0.875, 0.2914], ["As", 0.625, 0.125, 0.2914], ["As", 0.875, 0.375, 0.2914], ["As", 0.625, 0.625, 0.2914], ["As", 0.875, 0.875, 0.2914], ["Ga", 0.0, 0.0, 0.2498], ["Ga", 0.25, 0.25, 0.2498], ["Ga", 0.0, 0.5, 0.2498], ["Ga", 0.25, 0.75, 0.2498], ["Ga", 0.5, 0.0, 0.2498], ["Ga", 0.75, 0.25, 0.2498], ["Ga", 0.5, 0.5, 0.2498], ["Ga", 0.75, 0.75, 0.2498], ["As", 0.125, 0.375, 0.2081], ["As", 0.375, 0.125, 0.2081], ["As", 0.125, 0.875, 0.2081], ["As", 0.375, 0.625, 0.2081], ["As", 0.625, 0.375, 0.2081], ["As", 0.875, 0.125, 0.2081], ["As", 0.625, 0.875, 0.2081], ["As", 0.875, 0.625, 0.2081], ["Ga", 0.0, 0.25, 0.1665], ["Ga", 0.25, 0.0, 0.1665], ["Ga", 0.0, 0.75, 0.1665], ["Ga", 0.25, 0.5, 0.1665], ["Ga", 0.5, 0.25, 0.1665], ["Ga", 0.75, 0.0, 0.1665], ["Ga", 0.5, 0.75, 0.1665], ["Ga", 0.75, 0.5, 0.1665], ["As", 0.125, 0.125, 0.1249], ["As", 0.375, 0.375, 0.1249], ["As", 0.125, 0.625, 0.1249], ["As", 0.375, 0.875, 0.1249], ["As", 0.625, 0.125, 0.1249], ["As", 0.875, 0.375, 0.1249], ["As", 0.625, 0.625, 0.1249], ["As", 0.875, 0.875, 0.1249], ["Ga", 0.9966, 0.9996, 0.0842], ["Ga", 0.2504, 0.2505, 0.0859], ["Ga", 0.9964, 0.5054, 0.0835], ["Ga", 0.2467, 0.7585, 0.0826], ["Ga", 0.4967, 0.9984, 0.08], ["Ga", 0.7492, 0.2518, 0.0838], ["Ga", 0.5037, 0.5019, 0.0822], ["Ga", 0.7526, 0.7423, 0.0808], ["As", 0.122, 0.3714, 0.0453], ["As", 0.3635, 0.1324, 0.0427], ["As", 0.1204, 0.8892, 0.039], ["As", 0.3843, 0.6422, 0.0399], ["As", 0.6347, 0.3812, 0.0414], ["As", 0.8815, 0.1311, 0.0442], ["As", 0.6296, 0.8684, 0.0381], ["As", 0.8787, 0.6216, 0.0361], ["Ga", 0.9954, 0.2584, 0.9995], ["Ga", 0.2049, 0.0591, 0.0001], ["Ga", 0.0233, 0.7403, 0.9977], ["Ga", 0.2294, 0.5235, 0.0155], ["Ga", 0.521, 0.2338, 0.0074], ["Ga", 0.7414, 0.026, 0.0043], ["Ga", 0.5023, 0.7691, 0.99], ["Ga", 0.7877, 0.46, 0.995], ["O", 0.706, 0.9489, 0.4755], ["Be", 0.9314, 0.8796, 0.8432], ["Si", 0.2116, 0.7433, 0.6875], ["O", 0.1767, 0.2768, 0.7052], ["O", 0.5083, 0.2768, 0.8847], ["O", 0.8032, 0.9897, 0.9564], ["Be", 0.3558, 0.9531, 0.469], ["O", 0.2704, 0.1408, 0.5438], ["O", 0.7418, 0.8952, 0.5602], ["O", 0.7185, 0.9649, 0.6763], ["O", 0.7146, 0.5445, 0.9575], ["O", 0.7137, 0.2949, 0.6239], ["O", 0.1307, 0.8557, 0.6964], ["Si", 0.7754, 0.8251, 0.478], ["Si", 0.5351, 0.8274, 0.7356], ["Si", 0.1645, 0.9936, 0.8704], ["Be", 0.2091, 0.158, 0.6915], ["Si", 0.8298, 0.3773, 0.7302], ["O", 0.3948, 0.8931, 0.4294], ["Si", 0.2077, 0.4238, 0.5957], ["Si", 0.056, 0.9645, 0.7123], ["O", 0.6795, 0.779, 0.835], ["O", 0.4149, 0.3022, 0.5085], ["Si", 0.0099, 0.0754, 0.6363], ["O", 0.3074, 0.0174, 0.6094], ["O", 0.9918, 0.5515, 0.468], ["Be", 0.3843, 0.0344, 0.7235], ["Si", 0.4522, 0.7165, 0.6595], ["O", 0.8215, 0.2564, 0.8336], ["Si", 0.6494, 0.3042, 0.6665], ["O", 0.0655, 0.4916, 0.701], ["O", 0.3617, 0.7823, 0.5481], ["O", 0.0431, 0.175, 0.5208], ["O", 0.045, 0.7543, 0.9382], ["Be", 0.3777, 0.0417, 0.6457], ["O", 0.0485, 0.9011, 0.8692], ["O", 0.0769, 0.5429, 0.9078], ["O", 0.2625, 0.8578, 0.4804], ["O", 0.8294, 0.4837, 0.8156], ["O", 0.9325, 0.9551, 0.636], ["O", 0.2616, 0.6027, 0.7977], ["O", 0.8867, 0.2557, 0.5709], ["O", 0.1715, 0.3297, 0.915], ["Si", 0.8075, 0.204, 0.6066], ["O", 0.656, 0.8383, 0.7608], ["Be", 0.1442, 0.2023, 0.9265], ["O", 0.0846, 0.0731, 0.679], ["Si", 0.1403, 0.6404, 0.9339], ["O", 0.5343, 0.5035, 0.5931], ["O", 0.5401, 0.5068, 0.4885], ["O", 0.5448, 0.7508, 0.6952], ["O", 0.134, 0.6116, 0.982], ["O", 0.9561, 0.3095, 0.7282], ["Si", 0.218, 0.0452, 0.5758], ["O", 0.8556, 0.9034, 0.808], ["Si", 0.492, 0.795, 0.5707], ["Si", 0.8885, 0.5714, 0.7833], ["Si", 0.7545, 0.3616, 0.8104], ["O", 0.1472, 0.6603, 0.6564], ["Si", 0.6218, 0.5965, 0.9278], ["O", 0.8242, 0.6956, 0.7806], ["O", 0.3372, 0.3876, 0.6137], ["O", 0.674, 0.7177, 0.9089], ["O", 0.6721, 0.7262, 0.4776], ["Si", 0.5066, 0.1875, 0.9223], ["O", 0.2395, 0.6752, 0.728], ["O", 0.6026, 0.0994, 0.0032], ["O", 0.895, 0.3578, 0.9758], ["O", 0.2181, 0.8297, 0.787], ["Si", 0.7517, 0.0514, 0.9173], ["O", 0.8643, 0.3649, 0.4451], ["Be", 0.2462, 0.5798, 0.532], ["O", 0.1011, 0.0083, 0.7541], ["Si", 0.2912, 0.7181, 0.77], ["O", 0.2233, 0.543, 0.5721], ["Si", 0.6535, 0.5834, 0.4757], ["Si", 0.1465, 0.5117, 0.801], ["O", 0.016, 0.9932, 0.4692], ["O", 0.2781, 0.9177, 0.8871], ["O", 0.112, 0.1716, 0.9731], ["O", 0.1384, 0.102, 0.8977], ["O", 0.6363, 0.1295, 0.924], ["Be", 0.096, 0.6456, 0.4809], ["O", 0.3099, 0.518, 0.4986], ["O", 0.5771, 0.6987, 0.552], ["O", 0.5104, 0.0248, 0.6446], ["O", 0.7472, 0.324, 0.7651], ["O", 0.395, 0.0705, 0.4831], ["Si", 0.8517, 0.68, 0.6207], ["O", 0.8627, 0.5129, 0.7409], ["O", 0.3232, 0.085, 0.6869], ["O", 0.6256, 0.3847, 0.8298], ["Si", 0.0651, 0.5432, 0.6571], ["O", 0.6364, 0.0959, 0.5281], ["O", 0.918, 0.9309, 0.7106], ["O", 0.2537, 0.9637, 0.962], ["O", 0.5732, 0.5064, 0.8947], ["O", 0.1283, 0.3312, 0.5682], ["Si", 0.6074, 0.3772, 0.8771], ["Si", 0.2402, 0.8174, 0.5264], ["Si", 0.8476, 0.2713, 0.8803], ["O", 0.3342, 0.7922, 0.6704], ["O", 0.7258, 0.0889, 0.5964], ["O", 0.2358, 0.2302, 0.4688], ["O", 0.5286, 0.9357, 0.5673], ["O", 0.4167, 0.0762, 0.9184], ["O", 0.9417, 0.5807, 0.6374], ["Si", 0.2143, 0.9736, 0.7825], ["O", 0.1444, 0.6671, 0.4388], ["Si", 0.8445, 0.9025, 0.6703], ["O", 0.958, 0.3934, 0.5187], ["Si", 0.0893, 0.3689, 0.7249], ["Be", 0.9915, 0.8162, 0.9008], ["O", 0.4274, 0.7694, 0.7618], ["O", 0.6282, 0.1759, 0.6884], ["Si", 0.597, 0.0377, 0.6803], ["O", 0.8423, 0.1254, 0.4928], ["Si", 0.329, 0.1835, 0.5026], ["O", 0.7375, 0.6225, 0.6034], ["Si", 0.0075, 0.2893, 0.5474], ["O", 0.9653, 0.3484, 0.8846], ["O", 0.4313, 0.8416, 0.9414], ["O", 0.877, 0.7906, 0.8772], ["Si", 0.0939, 0.4117, 0.8871], ["Si", 0.4568, 0.4598, 0.6288], ["O", 0.5172, 0.9714, 0.7191], ["O", 0.4061, 0.4026, 0.4385], ["Be", 0.3929, 0.711, 0.9304], ["O", 0.9474, 0.9765, 0.5443], ["O", 0.1451, 0.4452, 0.8435], ["O", 0.9098, 0.1761, 0.6392], ["O", 0.9197, 0.7621, 0.5862], ["O", 0.8267, 0.7678, 0.6582], ["O", 0.1628, 0.6945, 0.5179], ["O", 0.8529, 0.1391, 0.899], ["Si", 0.7054, 0.0891, 0.4873], ["O", 0.272, 0.6684, 0.9219], ["O", 0.3317, 0.0214, 0.7631], ["Si", 0.4147, 0.4318, 0.4878], ["O", 0.8731, 0.7917, 0.5101], ["O", 0.7337, 0.3434, 0.8973], ["O", 0.0263, 0.5908, 0.7952], ["O", 0.7137, 0.9449, 0.8876], ["O", 0.1195, 0.437, 0.6323], ["O", 0.771, 0.5212, 0.4924], ["O", 0.8461, 0.8208, 0.4349], ["O", 0.5012, 0.6435, 0.9511], ["O", 0.4724, 0.2716, 0.9586], ["O", 0.4239, 0.5768, 0.6566], ["Si", 0.7542, 0.8105, 0.7949], ["Be", 0.6192, 0.6046, 0.5832], ["Si", 0.7323, 0.8068, 0.878], ["O", 0.6578, 0.1698, 0.4514], ["Si", 0.3464, 0.9557, 0.9272], ["Si", 0.8922, 0.4505, 0.482], ["O", 0.6432, 0.5854, 0.4262], ["O", 0.1867, 0.0286, 0.8251], ["O", 0.7467, 0.3752, 0.6921], ["O", 0.1437, 0.4112, 0.7672], ["Si", 0.8761, 0.8549, 0.5539], ["O", 0.4906, 0.7673, 0.6175], ["Si", 0.9656, 0.0642, 0.507], ["O", 0.5259, 0.3703, 0.6592], ["O", 0.1817, 0.9263, 0.5497], ["O", 0.0961, 0.0905, 0.599], ["Si", 0.6529, 0.0059, 0.5656]]}, "structure_after_r2scan": {"lattice_angstrom": [[11.336, 0.0, 0.0], [0.0, 11.336, 0.0], [0.0, 0.0, 34.042]], "sites_fractional": [["Ga", 0.9651, 0.9503, 0.4202], ["Ga", 0.2816, 0.2834, 0.4231], ["Ga", 0.0422, 0.5456, 0.4148], ["Ga", 0.2589, 0.7736, 0.4253], ["Ga", 0.4874, 0.9876, 0.403], ["Ga", 0.7597, 0.2513, 0.4219], ["Ga", 0.5033, 0.4886, 0.4049], ["Ga", 0.7331, 0.713, 0.406], ["As", 0.1351, 0.3809, 0.3801], ["As", 0.3716, 0.1402, 0.375], ["As", 0.1241, 0.874, 0.3779], ["As", 0.3721, 0.6335, 0.3773], ["As", 0.6341, 0.3573, 0.3723], ["As", 0.877, 0.1163, 0.3805], ["As", 0.6296, 0.8682, 0.3706], ["As", 0.8845, 0.6133, 0.3707], ["Ga", 0.0017, 0.2479, 0.3371], ["Ga", 0.2454, 0.0023, 0.3347], ["Ga", 0.0038, 0.7532, 0.3327], ["Ga", 0.2529, 0.5033, 0.3344], ["Ga", 0.5008, 0.2482, 0.3311], ["Ga", 0.7564, 0.0051, 0.3332], ["Ga", 0.4944, 0.746, 0.332], ["Ga", 0.7486, 0.4922, 0.3318], ["As", 0.125, 0.125, 0.2914], ["As", 0.375, 0.375, 0.2914], ["As", 0.125, 0.625, 0.2914], ["As", 0.375, 0.875, 0.2914], ["As", 0.625, 0.125, 0.2914], ["As", 0.875, 0.375, 0.2914], ["As", 0.625, 0.625, 0.2914], ["As", 0.875, 0.875, 0.2914], ["Ga", 0.0, 0.0, 0.2498], ["Ga", 0.25, 0.25, 0.2498], ["Ga", 0.0, 0.5, 0.2498], ["Ga", 0.25, 0.75, 0.2498], ["Ga", 0.5, 0.0, 0.2498], ["Ga", 0.75, 0.25, 0.2498], ["Ga", 0.5, 0.5, 0.2498], ["Ga", 0.75, 0.75, 0.2498], ["As", 0.125, 0.375, 0.2081], ["As", 0.375, 0.125, 0.2081], ["As", 0.125, 0.875, 0.2081], ["As", 0.375, 0.625, 0.2081], ["As", 0.625, 0.375, 0.2081], ["As", 0.875, 0.125, 0.2081], ["As", 0.625, 0.875, 0.2081], ["As", 0.875, 0.625, 0.2081], ["Ga", 0.0, 0.25, 0.1665], ["Ga", 0.25, 0.0, 0.1665], ["Ga", 0.0, 0.75, 0.1665], ["Ga", 0.25, 0.5, 0.1665], ["Ga", 0.5, 0.25, 0.1665], ["Ga", 0.75, 0.0, 0.1665], ["Ga", 0.5, 0.75, 0.1665], ["Ga", 0.75, 0.5, 0.1665], ["As", 0.125, 0.125, 0.1249], ["As", 0.375, 0.375, 0.1249], ["As", 0.125, 0.625, 0.1249], ["As", 0.375, 0.875, 0.1249], ["As", 0.625, 0.125, 0.1249], ["As", 0.875, 0.375, 0.1249], ["As", 0.625, 0.625, 0.1249], ["As", 0.875, 0.875, 0.1249], ["Ga", 0.9964, 1.0, 0.0841], ["Ga", 0.2448, 0.2549, 0.0867], ["Ga", 0.996, 0.5055, 0.0838], ["Ga", 0.2447, 0.7608, 0.0832], ["Ga", 0.51, 0.0091, 0.0715], ["Ga", 0.7466, 0.2531, 0.084], ["Ga", 0.5019, 0.5034, 0.0821], ["Ga", 0.7544, 0.7383, 0.0815], ["As", 0.1161, 0.3698, 0.0449], ["As", 0.3467, 0.1296, 0.0437], ["As", 0.1167, 0.8865, 0.0384], ["As", 0.3778, 0.6411, 0.0399], ["As", 0.6279, 0.3795, 0.041], ["As", 0.8775, 0.1297, 0.0446], ["As", 0.626, 0.8495, 0.0367], ["As", 0.8749, 0.6166, 0.0367], ["Ga", 0.9884, 0.2569, 0.9993], ["Ga", 0.1945, 0.0588, 0.9991], ["Ga", 0.0164, 0.7363, 0.9989], ["Ga", 0.2246, 0.521, 0.0153], ["Ga", 0.5063, 0.229, 0.0109], ["Ga", 0.7326, 0.0164, 0.009], ["Ga", 0.4919, 0.7587, 0.9889], ["Ga", 0.78, 0.4582, 0.9953], ["O", 0.6999, 0.9391, 0.4749], ["Be", 0.9172, 0.8764, 0.8445], ["Si", 0.208, 0.7302, 0.6851], ["O", 0.1642, 0.2623, 0.7065], ["O", 0.5094, 0.2652, 0.8875], ["O", 0.796, 0.9854, 0.9607], ["Be", 0.3536, 0.9434, 0.4684], ["O", 0.2682, 0.1294, 0.5431], ["O", 0.7392, 0.8842, 0.5588], ["O", 0.7121, 0.9534, 0.6765], ["O", 0.7034, 0.5457, 0.9592], ["O", 0.7092, 0.2818, 0.6239], ["O", 0.1282, 0.844, 0.6933], ["Si", 0.7763, 0.8198, 0.4765], ["Si", 0.5272, 0.816, 0.7353], ["Si", 0.1537, 0.9861, 0.8696], ["Be", 0.1989, 0.1453, 0.6912], ["Si", 0.8173, 0.3695, 0.7305], ["O", 0.3905, 0.8875, 0.4282], ["Si", 0.1982, 0.4115, 0.5957], ["Si", 0.0502, 0.9491, 0.7099], ["O", 0.6634, 0.7836, 0.8371], ["O", 0.4145, 0.2913, 0.5086], ["Si", 0.0036, 0.0625, 0.6346], ["O", 0.3016, 0.0087, 0.6094], ["O", 0.9914, 0.5421, 0.4683], ["Be", 0.3768, 0.0248, 0.7234], ["Si", 0.4503, 0.7028, 0.6582], ["O", 0.8111, 0.2426, 0.835], ["Si", 0.6416, 0.2911, 0.6658], ["O", 0.0559, 0.4799, 0.7012], ["O", 0.3581, 0.7659, 0.5495], ["O", 0.0395, 0.1639, 0.5202], ["O", 0.0331, 0.7491, 0.9385], ["Be", 0.3705, 0.0312, 0.6459], ["O", 0.036, 0.8956, 0.8701], ["O", 0.0614, 0.5338, 0.9096], ["O", 0.2657, 0.8452, 0.4809], ["O", 0.8279, 0.4677, 0.8165], ["O", 0.9246, 0.9432, 0.6344], ["O", 0.2515, 0.5931, 0.7964], ["O", 0.8802, 0.2413, 0.5697], ["O", 0.1659, 0.325, 0.9142], ["Si", 0.8018, 0.1911, 0.6058], ["O", 0.6465, 0.8273, 0.7614], ["Be", 0.1353, 0.1978, 0.9252], ["O", 0.0771, 0.06, 0.6776], ["Si", 0.1264, 0.6336, 0.9343], ["O", 0.5266, 0.4898, 0.5915], ["O", 0.54, 0.4966, 0.4899], ["O", 0.5384, 0.7387, 0.6951], ["O", 0.1243, 0.608, 0.9829], ["O", 0.9436, 0.3018, 0.7292], ["Si", 0.2146, 0.0346, 0.5751], ["O", 0.8434, 0.8965, 0.8088], ["Si", 0.4913, 0.7798, 0.5697], ["Si", 0.8776, 0.5614, 0.7842], ["Si", 0.748, 0.3493, 0.811], ["O", 0.1431, 0.6437, 0.6553], ["Si", 0.6099, 0.5907, 0.9284], ["O", 0.8077, 0.6827, 0.7865], ["O", 0.3283, 0.3769, 0.6136], ["O", 0.6564, 0.7148, 0.9102], ["O", 0.6759, 0.7174, 0.4733], ["Si", 0.501, 0.1764, 0.9247], ["O", 0.2342, 0.6663, 0.7264], ["O", 0.5932, 0.0941, 0.0221], ["O", 0.8859, 0.3551, 0.9762], ["O", 0.2098, 0.8184, 0.7864], ["Si", 0.7419, 0.0467, 0.922], ["O", 0.8606, 0.3581, 0.4452], ["Be", 0.2422, 0.5693, 0.5332], ["O", 0.0931, 0.9931, 0.7521], ["Si", 0.283, 0.7078, 0.7687], ["O", 0.2109, 0.5318, 0.5727], ["Si", 0.6519, 0.5732, 0.4757], ["Si", 0.1356, 0.5044, 0.8002], ["O", 0.0164, 0.982, 0.4692], ["O", 0.2666, 0.9103, 0.887], ["O", 0.1014, 0.1691, 0.9718], ["O", 0.131, 0.0961, 0.8968], ["O", 0.6319, 0.1273, 0.9355], ["Be", 0.0948, 0.6368, 0.4809], ["O", 0.3094, 0.5075, 0.5006], ["O", 0.5752, 0.6844, 0.5496], ["O", 0.5028, 0.0107, 0.6446], ["O", 0.7369, 0.3142, 0.7658], ["O", 0.3938, 0.0618, 0.4819], ["Si", 0.8444, 0.6661, 0.619], ["O", 0.8466, 0.5061, 0.7417], ["O", 0.3153, 0.075, 0.6869], ["O", 0.6207, 0.3756, 0.8313], ["Si", 0.0572, 0.5296, 0.6569], ["O", 0.6325, 0.0851, 0.5277], ["O", 0.9131, 0.9117, 0.7086], ["O", 0.2556, 0.9674, 0.9621], ["O", 0.5663, 0.497, 0.8958], ["O", 0.1217, 0.317, 0.5685], ["Si", 0.6039, 0.3689, 0.8784], ["Si", 0.2398, 0.8052, 0.5265], ["Si", 0.8404, 0.2612, 0.8812], ["O", 0.3306, 0.7776, 0.6673], ["O", 0.7198, 0.0754, 0.5963], ["O", 0.2334, 0.223, 0.4689], ["O", 0.5259, 0.9209, 0.5666], ["O", 0.4218, 0.0605, 0.9154], ["O", 0.9337, 0.5702, 0.6381], ["Si", 0.2049, 0.9618, 0.7813], ["O", 0.1426, 0.66, 0.4389], ["Si", 0.8365, 0.8895, 0.6684], ["O", 0.9536, 0.383, 0.5187], ["Si", 0.0781, 0.3573, 0.7253], ["Be", 0.9785, 0.8133, 0.9021], ["O", 0.4196, 0.7586, 0.7616], ["O", 0.62, 0.1635, 0.688], ["Si", 0.5899, 0.025, 0.68], ["O", 0.8393, 0.1115, 0.4924], ["Si", 0.3274, 0.1736, 0.5021], ["O", 0.733, 0.6045, 0.6012], ["Si", 0.0017, 0.2771, 0.5468], ["O", 0.9594, 0.3354, 0.8851], ["O", 0.4194, 0.8304, 0.9409], ["O", 0.8594, 0.7953, 0.8802], ["Si", 0.0848, 0.4058, 0.8871], ["Si", 0.4498, 0.4469, 0.6276], ["O", 0.5092, 0.9598, 0.7189], ["O", 0.4039, 0.3961, 0.4394], ["Be", 0.3794, 0.7003, 0.9299], ["O", 0.9459, 0.9643, 0.5441], ["O", 0.1334, 0.4443, 0.8438], ["O", 0.9047, 0.164, 0.6383], ["O", 0.9142, 0.748, 0.585], ["O", 0.8134, 0.7565, 0.6554], ["O", 0.1608, 0.6837, 0.5181], ["O", 0.8411, 0.1307, 0.9015], ["Si", 0.7018, 0.0793, 0.4868], ["O", 0.258, 0.6599, 0.9219], ["O", 0.3231, 0.011, 0.7629], ["Si", 0.4141, 0.4223, 0.4889], ["O", 0.8714, 0.7822, 0.5089], ["O", 0.7301, 0.3373, 0.8989], ["O", 0.0162, 0.5842, 0.7938], ["O", 0.6916, 0.9442, 0.893], ["O", 0.1094, 0.4216, 0.6324], ["O", 0.7702, 0.5147, 0.493], ["O", 0.8471, 0.8199, 0.4337], ["O", 0.4861, 0.6314, 0.9511], ["O", 0.4546, 0.2513, 0.9614], ["O", 0.4212, 0.5633, 0.6561], ["Si", 0.7412, 0.8035, 0.7967], ["Be", 0.6139, 0.5888, 0.5814], ["Si", 0.7143, 0.8082, 0.8804], ["O", 0.6549, 0.1615, 0.4512], ["Si", 0.3407, 0.948, 0.9259], ["Si", 0.8905, 0.4426, 0.4821], ["O", 0.6385, 0.5708, 0.4265], ["O", 0.1739, 0.0168, 0.8239], ["O", 0.7345, 0.3645, 0.6925], ["O", 0.1312, 0.3998, 0.768], ["Si", 0.8735, 0.843, 0.553], ["O", 0.4961, 0.7497, 0.6165], ["Si", 0.9635, 0.0521, 0.5066], ["O", 0.5179, 0.3555, 0.6577], ["O", 0.1809, 0.9145, 0.5495], ["O", 0.0908, 0.0778, 0.5978], ["Si", 0.6489, 0.9936, 0.5647]]}, "definitions": "The barrier for holes is the channel's valence edge less the insulator's, and that for electrons is the insulator's conduction edge less the channel's. By our own rule, the glass's valence edge passes over one filled level for every 20 anions, which in oxides usually puts it 0.2 to 0.7 eV under the highest, and with nitrogen can put it further. Its conduction edge passes over up to as many empty levels that are spread over fewer than ten atoms.", "run_times": ["r²SCAN and HSE06 on the channel's crystal in our DFT code (8 atoms): 46 s on 16 vCPUs (Intel Xeon).", "melt, quench and vibrations of the glass with PET-MAD, 6 runs (126 atoms): 2,245 to 2,468 s each on 4 vCPUs (AMD EPYC).", "r²SCAN relaxation of the glass in our DFT code, 6 runs (126 atoms): 110 to 371 s each on 16 vCPUs (AMD EPYC).", "levels of the glass in our DFT code, once with HSE06 and twice with dielectric-dependent PBE0, 6 runs (126 atoms): 200 to 376 s each on 16 vCPUs (AMD EPYC, Intel Xeon).", "melt and quench of the insulator on the channel with PET-MAD, 10 runs (254 atoms): 1,290 to 2,238 s each on 16 vCPUs (AMD EPYC).", "r²SCAN relaxation of the stack in our DFT code, 10 runs (254 atoms): 212 to 750 s each on 16 vCPUs (AMD EPYC, Intel Xeon)."]}